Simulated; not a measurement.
{"formula": "CuAuSe3S", "space_group": "P2_1/m", "property": "Mössbauer parameters", "of": {"nucleus": "197Au"}, "method": {"name": "r²SCAN", "program": "dft", "known_error": "Those of linear gold(I) were 11 to 38% too small, and those of square-planar gold(III) up to 1.9 mm/s off, most of all where the measured one is near zero."}, "notes": ["Spin–orbit coupling is left out, which can move the gradients at and beside Au. In our tests it moved some heavy elements' by next to nothing, and Bi's in Bi₂Se₃ by over half.", "The remaining notes are on the crystal's structure and ground state.", "r²SCAN puts Cu's and Ag's filled d levels too high, so such a compound's gap is typically 0.6 to 1.1 eV too narrow, and can close."], "structure": {"cell": {"a": 4.403, "b": 7.392, "c": 8.01, "beta": 91.3}, "sites": [["Cu", "2e", 0.4848, 0.25, 0.3304], ["Au", "2a", 0, 0, 0], ["Se", "2e", 0.5626, 0.25, 0.6335], ["Se", "4f", 0.1092, 0.0027, 0.3067], ["S", "2e", 0.6851, 0.25, 0.07]], "relaxed_in": "r²SCAN", "starting_structure": "a calculated one, made by putting other elements into a structure from the Materials Project or the Crystallography Open Database and relaxing it with the learned potential PET-OMat"}, "values": {"sites": {"Au": {"isomer_shift_mm_per_s": null, "quadrupole_splitting_mm_per_s": 2.74, "Vzz_1e21_V_per_m2": 25.7, "asymmetry": 0.21, "Vzz_axis": "at 90° to its shortest bond (to S)"}}}, "ground_state": {"method": "r²SCAN", "program": "dft", "energy_above_hull_meV_per_atom": 28, "magnetic_order": "none"}, "notes_on_the_results": {"notes": ["The parameters are for atoms at rest. Velocities are for the γ ray of 77.3 keV. The splitting has the sign of eQVzz, for the ground level's tabulated quadrupole moment Q of +547 mb (Stone, IAEA, INDC(NDS)-0833, 2021).", "At Au the isomer shift comes out as +1.85 mm/s.", "By Löwdin's projections in the DFT code, Au's d orbitals hold 9.44 electrons, and dxy + dx²−y² − (dxz + dyz)/2 − dz² is −0.38, with z along the axis of Vzz. These counts move charge from anions to cations, so they compare only between sites with like neighbours, and to about 0.03 electron. A positive imbalance makes Vzz more positive, but uneven p orbitals, which aren't counted, often outweigh it.", "The isomer shift is against a source in Pt, from the density at the nucleus by a straight line that is fitted to the measured shifts of 12 sites. It misses those by nearly a fifth of their range, so the shift isn't given as a value."]}, "run_times": {"this_property": ["r²SCAN single point with electric field gradients (12 atoms, 160 k-points): 26 s on 4 vCPUs (Intel Xeon).", "r²SCAN single point (12 atoms, 160 k-points): 49 s on 4 vCPUs (AMD EPYC).", "Together these used 5.0 vCPU-minutes."]}}